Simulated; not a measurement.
{"formula": "Zn2MnSiO6", "space_group": "P2_1", "property": "relaxed structure and formation energy", "method": {"name": "r²SCAN+U (U = 1.7 eV on Mn)", "program": "dft", "known_error": "On oxides and halides with a U in our tests, it missed measured formation enthalpies by 0.03 eV per atom and volumes by 1% on average. Its competing phases and elements may have used any of our builds. Put on one zero, their energies agreed within 0.13 meV per atom in nine of ten, but about one magnetic run in fifty ended in another state."}, "notes": ["A learned potential took the relaxation's first steps, and DFT finished it. No distortion of lower symmetry was looked for, except any that an order of spins or orbitals brings, so the crystal may be unstable against one.", "The hull is built from a list of measured and predicted phases of these elements, in the same method. Most of those were relaxed by a learned potential and then loosely by DFT, which in a few left the potential's cell as it was.", "The energies of the metals with a U, and of O₂, F₂ and Cl₂, each have a shift that is fitted to measured formation enthalpies.", "A label such as Zn1 counts that element's sites, in the structure's order.", "The formation energy is relative to hcp Zn, Mn's fitted energy, diamond Si and O₂'s fitted energy.", "In our tests on oxides, the gap in r²SCAN with a U missed measured ones by 0.5 eV on average, and was about as often too wide as too narrow.", "r²SCAN+U can choose the wrong magnetic order, or give one to a crystal that really has none."], "caution": "Some of these results are doubtful; see the notes after them.", "values": {"formation_energy_eV_per_atom": -2.121, "energy_above_hull_meV_per_atom": 84, "band_gap_eV": 1.34, "gap_is_direct": false, "least_direct_gap_eV": 1.36, "density_g_per_cm3": 4.69, "volume_Å3_per_atom": 10.98, "magnetic_order": "ferromagnetic", "kind_of_order_is_decided_in_this_method": false, "net_moment_μB_per_formula_unit": 3.0, "dimensions_of_bonding": 3, "is_polar": true, "nearest_neighbours_Å": {"Si–O": 1.61, "Mn–O": 1.82, "Zn–O": 1.9}, "neighbours": {"Zn1, Zn2 and Zn3": "4 O at 1.90 to 2.05 Å [ZnO₄, with angles of 98 to 123°; more O from 2.67 Å]", "Zn4": "5 O (4 at 1.93 to 2.05 and 1 at 2.57 Å) [distorted ZnO₅ trigonal bipyramid]", "Mn1": "5 O at 1.82 to 1.95 Å [MnO₅ square pyramid]", "Mn2": "6 O at 1.84 to 2.14 Å [MnO₆ octahedron, uneven bonds, angles 78 to 99°]", "Si1 and Si2": "4 O at 1.61 to 1.65 Å [SiO₄ tetrahedron, angles 106 to 112°]", "O1, O2, O5, O10 and O11": "1 Si at 1.61 to 1.64 Å and 2 Zn at 1.90 to 2.05 Å", "O3 and O9": "1 Si at 1.65 Å, 1 Mn at 1.95 Å and 1 Zn at 1.94 to 1.96 Å", "O4": "2 Mn at 1.84 and 1.87 Å (98° apart)", "O6 and O8": "2 Mn at 1.86 to 1.88 Å and 1 Zn at 1.91 to 1.92 Å", "O7": "1 Si at 1.63 Å and 3 Zn (1 at 1.93, 1 at 2.05 and 1 at 2.57 Å)", "O12": "3 Mn (1 at 1.82, 1 at 1.98 and 1 at 2.14 Å)"}, "shortest_distances_of_other_pairs_Å": {"Mn–Mn": 2.8, "Zn–Si": 2.89, "Zn–Zn": 3.05, "Mn–Si": 3.26, "Zn–Mn": 3.28}, "lowest_mixture_of_other_formulas": [{"formula": "Zn2SiO4", "space_group": "R-3", "share_of_atoms": 0.467, "formation_energy_eV_per_atom": -2.347, "structure_is_from": "the Materials Project"}, {"formula": "Zn2Mn3O8", "space_group": "Pmn2_1", "share_of_atoms": 0.433, "formation_energy_eV_per_atom": -1.84, "structure_is_by_analogy": true}, {"formula": "SiO2", "space_group": "P3_221", "share_of_atoms": 0.1, "formation_energy_eV_per_atom": -3.12, "structure_is_from": "the Materials Project"}], "energy_above_that_mixture_meV_per_atom": 84}, "structure": {"cell": {"a": 7.751, "b": 5.137, "c": 11.099, "beta": 96.54}, "sites": [["Zn", "2a", 0.0464, 0, 0.0745], ["Zn", "2a", 0.093, 0.1731, 0.719], ["Zn", "2a", 0.4013, 0.9826, 0.2589], ["Zn", "2a", 0.4263, 0.1675, 0.9404], ["Mn", "2a", 0.2108, 0.345, 0.4546], ["Mn", "2a", 0.333, 0.8349, 0.5366], ["Si", "2a", 0.2244, 0.4879, 0.1698], ["Si", "2a", 0.2803, 0.6823, 0.8171], ["O", "2a", 0.0899, 0.6315, 0.0679], ["O", "2a", 0.1034, 0.513, 0.7932], ["O", "2a", 0.1286, 0.4842, 0.2954], ["O", "2a", 0.1298, 0.648, 0.5223], ["O", "2a", 0.2355, 0.9765, 0.8558], ["O", "2a", 0.248, 0.1475, 0.5962], ["O", "2a", 0.2569, 0.1911, 0.1261], ["O", "2a", 0.2687, 0.0206, 0.3925], ["O", "2a", 0.3892, 0.6863, 0.6982], ["O", "2a", 0.405, 0.6451, 0.1885], ["O", "2a", 0.4092, 0.5446, 0.9257], ["O", "2a", 0.4182, 0.5128, 0.4652]], "relaxed_in": "r²SCAN+U (U = 1.7 eV on Mn)", "before_relaxation": {"source": "a calculated one from the Materials Project", "space_group": "P2_1/c", "cell": {"a": 11.528, "b": 5.22, "c": 8.001, "beta": 98.66}, "sites": [["Zn", "4e", 0.0801, 0.0779, 0.278], ["Zn", "4e", 0.2719, 0.0868, 0.6343], ["Mn", "4e", 0.4598, 0.7431, 0.4362], ["Si", "4e", 0.1826, 0.5921, 0.4488], ["O", "4e", 0.0766, 0.0474, 0.8181], ["O", "4e", 0.1445, 0.6121, 0.9832], ["O", "4e", 0.2029, 0.0688, 0.1265], ["O", "4e", 0.3016, 0.5925, 0.3546], ["O", "4e", 0.3996, 0.063, 0.5016], ["O", "4e", 0.4698, 0.5635, 0.6408]]}}, "notes_on_the_results": {"notes": ["The crystal's relaxation moved far from the starting structure.", "The crystal's relaxation began in space group P2_1/c with 40 atoms in the primitive cell, and didn't keep that symmetry.", "Through its 4 to 5 O, each Zn shares corners with 2 to 6 Zn (Zn–O–Zn 103 to 116°), 0 to 3 Mn and 3 to 5 Si. Through its 5 O, Mn1 shares edges with 2 Mn, and corners with 3 Zn, 1 Mn (Mn–O–Mn 126°) and 1 Si. Through its 6 O, Mn2 shares edges with 2 Mn, and corners with 3 Zn, 3 Mn (Mn–O–Mn 126 to 135°) and 1 Si. Through its 4 O, Si1 shares corners with 8 Zn and 1 Mn. Through its 4 O, Si2 shares corners with 7 Zn and 1 Mn.", "Another structure of this formula, one from the Materials Project in space group P2_1/c, lies 1 meV per atom above the crystal, which counts as a tie, and has nearly the same volume.", "The magnetic order is undecided, since an order that lay near or below parallel spins in rougher runs has no final run on this structure.", "The gap depends on the magnetic order: on the k-points of the final runs in r²SCAN+U, an order with opposed spins at +1.0 meV per Mn has a gap about 0.3 eV wider than the given order's.", "Occupations of the d shells' natural orbitals, out of 1 for each spin, with U = 1.7 eV on Mn: Mn1, majority 0.99 × 3, 0.52, 0.49 and minority 0.33, 0.27, 0.15, 0.12 × 2; Mn2, majority 0.99 × 3, 0.53, 0.49 and minority 0.30, 0.29, 0.14, 0.11, 0.10.", "The band gap is indirect, from a point near k = (0.5, 0.4, 0) to the zone-boundary point k = (0, 0.5, 0). Both edges of the gap belong to the majority spin. The least direct gap within one spin lies at a point near k = (0.04, 0.43, 0.06). Here k is in the reciprocal axes of the conventional cell."]}, "run_times": {"relaxation_and_ground_state": ["The learned potential PET-OMat, first guess at the structure, which DFT may not use (40 atoms): 12 s on 4 vCPUs (Intel Xeon).", "r²SCAN+U single point, 26 runs (spin-polarised): from 8 s (40 atoms, 24 k-points, light settings) to 88 s (40 atoms, 96 k-points) on 16 vCPUs, summing to 10 min.", "r²SCAN+U single point (40 atoms, 24 k-points, light settings): 28 s on 4 vCPUs (AMD EPYC).", "r²SCAN+U relaxation, 8 runs (40 atoms, spin-polarised): from 28 s (24 k-points, 6 steps) to 1.7 min (96 k-points, 2 steps) on 16 vCPUs (AMD EPYC), summing to 8.8 min.", "r²SCAN+U single point with band energies, 4 runs (40 atoms, 96 k-points, spin-polarised): from 1.9 min (bands at 26 k-points) to 3.0 min (bands at 76 k-points) on 16 vCPUs, summing to 9.1 min.", "Together these used 7.6 vCPU-hours."]}}